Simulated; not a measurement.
{"formula": "CsEuTaS4", "space_group": "P2_1/m", "property": "refractive index and optical absorption", "method": {"name": "r²SCAN+rVV10 by independent particles, moved to HSE06's gap, without excitons, local fields, phonons or spin–orbit coupling", "program": "dft", "known_error": "We have no test on magnets, and in our tests on 54 other crystals with direct gaps over 1.2 eV, it missed the refractive index measured below the gap by 3% on average."}, "notes": ["The onsets share the error of HSE06's gap. In our tests on three rock-salt chalcogenides of divalent europium, HSE06's gap was 1 to 1.5 eV narrower than the measured one, and we have no test on its other compounds.", "The remaining notes are on the crystal's structure and ground state.", "r²SCAN can make the volume of a compound of divalent Eu 5% too small.", "r²SCAN puts europium's filled 4f states too high, so the real gap may be much wider than r²SCAN's.", "With spin–orbit coupling a gap in r²SCAN+rVV10 is usually too narrow, so it needn't be nearer the real one than the gap without.", "r²SCAN+rVV10 can choose the wrong magnetic order, or give one to a crystal that really has none."], "caution": "Some of these results are doubtful; see the notes after them.", "values": {"refractive_index_at_long_wavelengths": 2.17, "electronic_permittivity": 4.69, "refractive_index_at_589_nm": 2.41, "refractive_index_at_589_nm_by_polarisation": {"perpendicular to the ab plane": 2.23, "along b": 2.43, "along a": 2.55}, "birefringence_at_long_wavelengths": 0.144, "birefringence_at_589_nm": 0.32, "abbe_number": null, "onset_of_direct_absorption_at_1_per_μm_eV": 2.19, "onset_above_band_gap_eV": 0.04, "onset_of_direct_absorption_at_10_per_μm_eV": 2.54, "direct_absorption_at_589_nm_per_μm": 0, "efficiency_of_an_ideal_solar_cell_0.5_μm_thick_by_direct_absorption_percent": 18.5}, "structure": {"cell": {"a": 6.81, "b": 6.882, "c": 9.465, "beta": 108.49}, "sites": [["Cs", "2e", 0.2244, 0.25, 0.4364], ["Eu", "2e", 0.2724, 0.25, 0.9536], ["Ta", "2e", 0.7117, 0.25, 0.8276], ["S", "2e", 0.9115, 0.25, 0.6754], ["S", "2e", 0.9161, 0.25, 0.0679], ["S", "4f", 0.5081, 0.008, 0.2112]], "relaxed_in": "r²SCAN+rVV10", "starting_structure": "a guess, made by putting other elements into another crystal's structure, and relaxing or resizing it with learned potentials"}, "ground_state": {"method": "r²SCAN+rVV10", "program": "dft", "energy_above_hull_meV_per_atom": 21, "magnetic_order": "ferromagnetic", "kind_of_order_is_decided_in_this_method": false}, "notes_on_the_results": {"notes": ["Every transition is moved up by 1.49 eV, which makes the least direct gap 2.15 eV, as in HSE06. That is also its band gap.", "The transition across r²SCAN+rVV10's least direct gap, at Γ, is forbidden or nearly so: its Kane energy 2|p|²/m is under 0.01 eV. The first transition at that point whose mean Kane energy is 1 eV or more lies 2.73 eV higher.", "Some polarisation reaches 1 per μm at 2.17 eV, and at 2.28 eV all of them do, a spread of 0.11 eV. The first polarisation lies along b and the last perpendicular to the ab plane, 90° apart.", "Up to 9 eV, the mean ε₂, smoothed by 0.1 eV, has peaks of 2.4 at 2.6 eV, 7.0 at 5.5 eV, 5.7 at 6.3 eV and 4.9 at 8.2 eV.", "The mean index rises by 0.3416 from 656 to 486 nm, for an Abbe number of 4.1, which doesn't count, since the crystal absorbs at or near those wavelengths.", "Sunlight (AM1.5G) offers 11.6 mA/cm² above the band gap of 2.15 eV, of which a film 500 nm thick on a mirror, with no reflection at its front, absorbs 10.9. With only the radiative loss of a perfect absorber with that gap, a film's efficiency would be 18.5%. That is as uncertain as the absorption near the edge.", "The shift exceeds the gap that it corrects, so the strength of the absorption near the edge is uncertain. Where that absorption is strong, the index is uncertain too, even at long wavelengths. In a magnet one shift for all transitions is crude, and those within an ion's own shell, which colour many such crystals, are missing. r²SCAN+rVV10 misplaces the f levels of Eu, so the transitions from or to them are unreliable.", "Spin–orbit coupling, which is left out, narrows the band gap by an estimated 0.19 eV, and may move the onsets by as much. The absorption at 589 nm could then be much stronger.", "The remaining notes are on the crystal's structure and ground state.", "The magnetic order is undecided, since the lowest states are too close to rank with confidence."]}, "run_times": {"this_property": ["HSE06 single point with band energies (14 atoms, 3×3×3 k-mesh, bands at 8 k-points, spin-polarised): 70 s on 16 vCPUs (Intel Xeon).", "r²SCAN+rVV10 single point with independent-particle optics (14 atoms, 120 k-points, 60-point k-mesh for the optics, 178 bands, k·p interpolation between the k-points, spin-polarised): 2.3 min on 16 vCPUs (Intel Xeon).", "r²SCAN+rVV10 single point with independent-particle optics (14 atoms, 120 k-points, 1 k-point for the optics, 57 empty bands, spin-polarised): 75 s on 16 vCPUs (Intel Xeon).", "Together these used 76 vCPU-minutes."]}}